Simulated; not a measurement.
{"material": "YB₁₂ on CdZnTe₂(110)", "family": "metallic compounds on III–V and II–VI semiconductors", "design": {"semiconductor": "CdZnTe2", "face": "(110)", "contact": "YB12"}, "name": "YB₁₂ on CdZnTe₂(110)", "semiconductor": "CdZnTe2", "semiconductor_face": "(110)", "contact": "YB12", "contact_structure": "relaxed from COD 2310102", "contact_space_group": "Fm-3m", "spin": "none, so any magnetic order is left out", "terminating_element": null, "segregated_element": null, "method": "Periodic cells of alternating semiconductor and contact, each with two interfaces and its own orientation of the contact, which takes the strain. The learned potential PET-MAD chose each cell's endings and arrangement. Our DFT code then relaxed all but the semiconductor's middle in r²SCAN (PAW, 480 eV). A barrier joins r²SCAN's Fermi level to the bulk's HSE06 band edges through the electrostatic potential in that middle, with spin–orbit coupling in the valence edge. It and the interface energy are means of the cell's two interfaces. The interface energy is against the bulk semiconductor and the strained contact, whose strain energy is the learned potential's, at the chemical potentials given, and against the pure element for any added atoms. A relaxation has settled once its forces are under 0.12 eV/Å and the next step promises under 0.03 eV, or once they are under 0.35 eV/Å and two steps have gained under 0.03 eV.", "check_against_measurements": {"summary": "This method failed its comparison with measurements on such contacts. Against 47 published barriers of cleanly laid contacts on III–V crystals, nearly all pure metals and two on an antimony-covered face, it was 0.30 eV off (root mean square), and 0.19 eV too low on average. The difference between two contacts on one crystal was 0.22 eV off, which is worse than the 0.17 eV of predicting none, though the difference between two semiconductors under one metal did beat that. These compounds, the ordered alloys and interface energies are unchecked. So these values are this method's, and aren't known to be a real contact's.", "properties": {}}, "notes": ["every interface is clean and at 0 K; the search lets the outer 3 to 4 Å of each crystal mix, which for a reactive metal can take up most or all of the contact, as that may be only 11 Å thick", "the search is short and can miss the lowest arrangement, and the barriers have no image lowering or band bending", "the k-mesh is shifted to leave out the zone's centre, so states at a band's very edge aren't sampled; a negative barrier means that the Fermi level lies in the band, and its size is rough", "VASP supplied the band edges' small steps from the k-mesh to the true extrema, and the spin–orbit shift", "CdZnTe₂ is an ordered crystal, which stands for the alloy with equal parts", "a parent compound's calculated gap is 0.2 to 0.4 eV too narrow, so this crystal's is probably narrower than the real alloy's", "the comparison with measurements above has no II–VI crystal; in a separate one, electron barriers on ZnS, ZnTe and CdTe were nearly 0.4 eV too low"], "caution": "Some of these results are doubtful; see the notes after them.", "electron_barrier_eV": 0.38, "hole_barrier_eV": 1.09, "hse06_band_gap_eV": 1.48, "interface_energy_J_per_m2": 1.62, "values_are": "means over the cells", "cells_without_a_result": 0, "barrier_standard_error_eV": 0.09, "barrier_standard_error_is": "from the difference between a cell's two interfaces", "chemical_potentials_against_the_elements_eV": {"Cd": -0.74, "Zn": -0.74, "Te": -0.37, "Y": -1.74, "B": -0.14}, "cells": [{"contact_face": "(110)", "contact_strains_percent": [4.3, 3.3], "area_angstrom2": 85.5, "formula": "B123Cd15Te36Y15Zn17", "electron_barrier_eV": 0.32, "hole_barrier_eV": 1.16, "interface_energy_J_per_m2": 1.26, "rough_electron_barriers_at_the_semiconductors_upper_and_lower_faces_from_the_field_in_its_middle_eV": [0.41, 0.23], "k_mesh": [4, 2, 1], "largest_force_eV_per_angstrom": 0.09, "relaxation_settled": true, "thickest_mixed_layer_angstrom": 0.0, "contact_atoms": 138, "contact_atoms_over_3.6_angstrom_from_the_semiconductors": 101, "structure_from_the_learned_potential": {"lattice_angstrom": [[4.468, 6.376, 0.0], [-8.936, 6.376, 0.0], [-1.459, 4.898, 40.339]], "species": ["Y", "Y", "B", "B", "B", "B", "B", "B", "B", "B", "B", "B", "B", "B", "B", "B", "B", "B", "B", "B", "B", "B", "B", "B", "B", "B", "B", "B", "B", "B", "Y", "Y", "Y", "Y", "Zn", "Zn", "Te", "Te", "Te", "Te", "Te", "Te", "Cd", "Cd", "Cd", "Zn", "Te", "Zn", "Te", "Zn", "Te", "Te", "Cd", "Te", "Cd", "Te", "Cd", "Zn", "Te", "Zn", "Te", "Zn", "Te", "Te", "Cd", "Te", "Cd", "Te", "Cd", "Zn", "Te", "Zn", "Te", "Zn", "Te", "Te", "Cd", "Te", "Cd", "Te", "Cd", "Zn", "Te", "Zn", "Te", "Zn", "Te", "Te", "Cd", "Te", "Cd", "Te", "Cd", "Zn", "Zn", "Te", "Zn", "Te", "Te", "Te", "Te", "Te", "Y", "Y", "Y", "B", "B", "B", "B", "B", "B", "B", "B", "B", "B", "B", "B", "B", "B", "B", "B", "B", "B", "B", "B", "B", "B", "B", "B", "B", "B", "Y", "B", "Y", "B", "B", "B", "B", "B", "B", "B", "B", "B", "B", "B", "B", "B", "B", "B", "B", "B", "B", "B", "B", "B", "B", "Y", "Y", "B", "B", "B", "B", "B", "B", "B", "B", "B", "B", "B", "B", "B", "B", "B", "B", "B", "B", "B", "B", "B", "B", "B", "B", "Y", "Y", "B", "B", "B", "B", "B", "B", "B", "B", "B", "B", "B", "B", "B", "B", "B", "B", "B", "B", "B", "B", "B", "B"], "cartesian_positions_angstrom": [[-5.371, 11.058, -16.765], [-0.92, 7.882, -16.719], [-1.603, 3.602, -16.709], [-6.054, 6.765, -16.681], [-0.136, 2.543, -16.713], [-4.593, 5.715, -16.676], [1.298, 6.332, -15.742], [-3.276, 9.649, -15.738], [-3.105, 6.27, -15.728], [-6.06, 8.319, -15.746], [1.321, 3.074, -15.722], [-4.621, 4.136, -15.695], [-3.004, 3.182, -15.646], [-1.66, 5.076, -15.636], [-0.095, 1.018, -15.659], [-7.454, 6.332, -15.626], [-3.116, 7.874, -15.013], [-4.598, 8.782, -14.955], [1.286, 4.617, -14.93], [2.882, 6.885, -14.896], [1.494, 7.924, -14.879], [-0.149, 5.589, -14.848], [-1.635, 10.001, -14.848], [-7.52, 7.963, -14.84], [-3.186, 4.769, -14.796], [-2.961, 11.13, -14.777], [-4.556, 10.456, -14.419], [2.79, 5.177, -14.4], [-0.036, 7.232, -14.399], [-1.604, 8.27, -14.22], [-0.803, 3.105, -14.121], [-5.224, 6.313, -14.132], [-4.197, 3.077, -13.132], [-4.362, 12.504, -13.012], [1.161, 5.956, -12.983], [-4.379, 9.176, -12.782], [-6.96, 8.308, -12.427], [-2.331, 7.727, -12.074], [-1.942, 1.603, -11.633], [-4.499, 5.044, -10.315], [0.015, 5.129, -10.183], [-4.416, 11.228, -10.094], [-2.099, 9.613, -9.871], [2.126, 3.402, -9.765], [-2.212, 3.559, -9.583], [-4.485, 6.329, -7.867], [-2.246, 7.786, -7.779], [-8.945, 6.334, -7.838], [-6.716, 7.792, -7.834], [0.018, 6.379, -7.819], [2.247, 7.83, -7.735], [-4.468, 4.912, -5.585], [-2.234, 9.564, -5.585], [-4.468, 11.288, -5.585], [2.234, 3.188, -5.585], [0.0, 4.912, -5.585], [-2.234, 3.188, -5.585], [-4.468, 6.376, -3.351], [-2.234, 7.841, -3.351], [-8.936, 6.376, -3.351], [-6.702, 7.841, -3.351], [0.0, 6.376, -3.351], [2.234, 7.841, -3.351], [-4.468, 4.912, -1.117], [-2.234, 9.564, -1.117], [-4.468, 11.288, -1.117], [2.234, 3.188, -1.117], [0.0, 4.912, -1.117], [-2.234, 3.188, -1.117], [-4.468, 6.376, 1.117], [-2.234, 7.841, 1.117], [-8.936, 6.376, 1.117], [-6.702, 7.841, 1.117], [0.0, 6.376, 1.117], [2.234, 7.841, 1.117], [-4.468, 4.912, 3.351], [-2.234, 9.564, 3.351], [-4.468, 11.288, 3.351], [2.234, 3.188, 3.351], [0.0, 4.912, 3.351], [-2.234, 3.188, 3.351], [-4.468, 6.376, 5.585], [-2.234, 7.841, 5.585], [-8.936, 6.376, 5.585], [-6.702, 7.841, 5.585], [0.0, 6.376, 5.585], [2.234, 7.841, 5.585], [-4.421, 4.736, 7.644], [-2.336, 9.65, 7.727], [-4.554, 11.323, 7.848], [2.203, 3.11, 7.91], [0.022, 4.892, 7.794], [-2.12, 3.049, 7.941], [-4.509, 6.456, 9.544], [-0.027, 0.081, 10.062], [-2.211, 7.804, 9.866], [0.065, 6.424, 9.994], [-6.645, 7.815, 10.265], [-2.228, 1.558, 10.347], [-4.744, 4.596, 11.741], [0.291, 4.464, 11.766], [-4.493, 10.745, 11.911], [-3.354, 7.202, 12.555], [-2.317, 3.195, 13.208], [-6.895, 6.431, 13.36], [1.433, 5.408, 13.515], [2.803, 4.255, 13.551], [-1.153, 7.174, 13.67], [1.502, 7.057, 13.99], [-4.717, 4.859, 14.07], [0.101, 8.089, 14.037], [-6.155, 9.038, 14.145], [-0.235, 4.643, 14.066], [-1.669, 5.712, 14.099], [-4.552, 11.239, 14.207], [0.088, 1.481, 14.314], [-4.911, 7.999, 14.345], [-3.183, 10.304, 14.541], [-1.546, 1.243, 14.893], [-4.482, 3.269, 14.891], [-3.156, 5.259, 14.903], [-0.252, 3.093, 14.918], [-0.096, 6.361, 14.875], [-4.639, 6.428, 14.954], [-1.617, 10.624, 14.978], [-0.159, -0.014, 15.016], [1.388, 2.223, 15.046], [-4.612, 9.558, 15.063], [-6.135, 5.903, 15.876], [-7.627, 6.979, 15.9], [-3.111, 3.76, 15.979], [-2.4, 8.023, 15.904], [-1.643, 2.698, 15.978], [2.111, 4.804, 15.958], [-4.611, 9.615, 16.788], [-0.108, 6.378, 16.64], [-4.604, 6.434, 16.769], [-0.084, 3.257, 16.738], [-0.212, 9.548, 16.69], [4.297, 6.357, 16.801], [-1.655, 10.668, 16.784], [2.807, 7.422, 16.735], [-3.088, 5.42, 16.715], [1.408, 2.193, 16.817], [-4.593, 11.214, 17.658], [-0.196, 7.975, 17.521], [-4.6, 7.981, 17.606], [-0.125, 4.817, 17.554], [-6.093, 9.034, 17.668], [-1.622, 5.926, 17.539], [-3.096, 10.159, 17.631], [1.344, 6.937, 17.56], [-4.55, 4.775, 17.6], [-0.129, 1.622, 17.603], [2.827, 4.291, 18.5], [-1.646, 7.485, 18.516], [-2.369, 3.218, 18.476], [-6.83, 6.404, 18.489], [-3.115, 8.539, 18.516], [1.356, 5.346, 18.506], [-0.117, 1.613, 19.331], [-4.575, 4.794, 19.33], [-4.628, 11.188, 19.438], [-0.115, 8.021, 19.332], [-4.632, 7.981, 19.384], [-0.159, 4.79, 19.344], [-6.101, 9.101, 19.445], [-1.646, 5.861, 19.345], [-3.095, 10.147, 19.404], [1.374, 6.956, 19.349], [-0.147, 3.246, 20.172], [-4.597, 6.42, 20.198], [4.288, 6.384, 20.238], [-0.129, 9.561, 20.188], [2.82, 7.47, 20.169], [-1.627, 10.632, 20.214], [1.362, 2.211, 20.241], [-3.086, 5.366, 20.208], [-4.564, 9.568, 20.294], [-0.142, 6.406, 20.226], [-1.616, 2.68, 21.077], [-6.098, 5.876, 21.049], [-2.352, 7.986, 21.106], [2.103, 4.804, 21.11], [-7.573, 6.933, 21.038], [-3.098, 3.743, 21.062], [-0.146, 6.416, 21.966], [-4.577, 9.573, 22.015], [-0.085, 3.245, 21.951], [-4.6, 6.398, 21.995], [4.377, 6.424, 22.023], [-0.12, 9.582, 21.982], [2.84, 7.418, 21.944], [-1.625, 10.667, 22.008], [1.359, 2.103, 22.022], [-3.091, 5.32, 22.004], [-0.067, 8.034, 22.83], [-4.547, 11.229, 22.834], [-0.112, 4.776, 22.839], [-4.618, 7.935, 22.866], [-1.626, 5.795, 22.85], [-6.111, 8.977, 22.849], [1.399, 6.915, 22.797], [-3.063, 10.165, 22.878], [-0.202, 1.684, 22.861], [-4.599, 4.809, 22.864]]}, "structure_relaxed_in_r2scan": {"lattice_angstrom": [[4.468, 6.376, 0.0], [-8.936, 6.376, 0.0], [-1.452, 4.957, 40.34]], "species": ["Y", "Y", "B", "B", "B", "B", "B", "B", "B", "B", "B", "B", "B", "B", "B", "B", "B", "B", "B", "B", "B", "B", "B", "B", "B", "B", "B", "B", "B", "B", "Y", "Y", "Y", "Y", "Zn", "Zn", "Te", "Te", "Te", "Te", "Te", "Te", "Cd", "Cd", "Cd", "Zn", "Te", "Zn", "Te", "Zn", "Te", "Te", "Cd", "Te", "Cd", "Te", "Cd", "Zn", "Te", "Zn", "Te", "Zn", "Te", "Te", "Cd", "Te", "Cd", "Te", "Cd", "Zn", "Te", "Zn", "Te", "Zn", "Te", "Te", "Cd", "Te", "Cd", "Te", "Cd", "Zn", "Te", "Zn", "Te", "Zn", "Te", "Te", "Cd", "Te", "Cd", "Te", "Cd", "Zn", "Zn", "Te", "Zn", "Te", "Te", "Te", "Te", "Te", "Y", "Y", "Y", "B", "B", "B", "B", "B", "B", "B", "B", "B", "B", "B", "B", "B", "B", "B", "B", "B", "B", "B", "B", "B", "B", "B", "B", "B", "B", "Y", "B", "Y", "B", "B", "B", "B", "B", "B", "B", "B", "B", "B", "B", "B", "B", "B", "B", "B", "B", "B", "B", "B", "B", "B", "Y", "Y", "B", "B", "B", "B", "B", "B", "B", "B", "B", "B", "B", "B", "B", "B", "B", "B", "B", "B", "B", "B", "B", "B", "B", "B", "Y", "Y", "B", "B", "B", "B", "B", "B", "B", "B", "B", "B", "B", "B", "B", "B", "B", "B", "B", "B", "B", "B", "B", "B"], "cartesian_positions_angstrom": [[-5.379, 11.032, -16.827], [-0.9, 7.867, -16.766], [-1.632, 3.592, -16.762], [-6.084, 6.754, -16.765], [-0.173, 2.538, -16.758], [-4.619, 5.699, -16.757], [1.342, 6.249, -15.796], [-3.24, 9.56, -15.766], [-3.173, 6.208, -15.759], [-6.103, 8.293, -15.793], [1.28, 3.034, -15.761], [-4.604, 4.16, -15.731], [-3.064, 3.142, -15.719], [-1.666, 5.102, -15.736], [-0.106, 1.03, -15.695], [-7.472, 6.329, -15.671], [-3.196, 7.812, -15.054], [-4.638, 8.762, -15.005], [1.249, 4.59, -14.971], [2.861, 6.869, -14.982], [1.426, 7.889, -14.992], [-0.173, 5.597, -14.939], [-1.621, 10.044, -14.861], [-7.541, 7.922, -14.873], [-3.121, 4.704, -14.823], [-2.977, 11.105, -14.838], [-4.578, 10.443, -14.476], [2.757, 5.182, -14.483], [-0.101, 7.229, -14.449], [-1.676, 8.292, -14.3], [-0.856, 3.138, -14.183], [-5.227, 6.282, -14.179], [-4.228, 3.037, -13.26], [-4.395, 12.464, -13.077], [1.142, 5.993, -13.064], [-4.462, 9.111, -12.858], [-6.988, 8.267, -12.456], [-2.4, 7.717, -12.128], [-1.968, 1.58, -11.685], [-4.488, 5.0, -10.26], [0.028, 5.126, -10.201], [-4.374, 11.256, -10.093], [-2.099, 9.556, -9.942], [2.174, 3.455, -9.752], [-2.187, 3.515, -9.628], [-4.467, 6.312, -7.888], [-2.237, 7.789, -7.783], [-8.919, 6.352, -7.851], [-6.688, 7.816, -7.842], [0.024, 6.377, -7.842], [2.258, 7.827, -7.727], [-4.468, 4.912, -5.585], [-2.234, 9.564, -5.585], [-4.468, 11.288, -5.585], [2.234, 3.188, -5.585], [0.0, 4.912, -5.585], [-2.234, 3.188, -5.585], [-4.468, 6.376, -3.351], [-2.234, 7.841, -3.351], [-8.936, 6.376, -3.351], [-6.702, 7.841, -3.351], [0.0, 6.376, -3.351], [2.234, 7.841, -3.351], [-4.468, 4.912, -1.117], [-2.234, 9.564, -1.117], [-4.468, 11.288, -1.117], [2.234, 3.188, -1.117], [0.0, 4.912, -1.117], [-2.234, 3.188, -1.117], [-4.468, 6.376, 1.117], [-2.234, 7.841, 1.117], [-8.936, 6.376, 1.117], [-6.702, 7.841, 1.117], [0.0, 6.376, 1.117], [2.234, 7.841, 1.117], [-4.468, 4.912, 3.351], [-2.234, 9.564, 3.351], [-4.468, 11.288, 3.351], [2.234, 3.188, 3.351], [0.0, 4.912, 3.351], [-2.234, 3.188, 3.351], [-4.468, 6.376, 5.585], [-2.234, 7.841, 5.585], [-8.936, 6.376, 5.585], [-6.702, 7.841, 5.585], [0.0, 6.376, 5.585], [2.234, 7.841, 5.585], [-4.428, 4.737, 7.642], [-2.342, 9.64, 7.748], [-4.542, 11.339, 7.856], [2.212, 3.13, 7.903], [0.015, 4.893, 7.792], [-2.128, 3.044, 7.956], [-4.528, 6.436, 9.57], [-0.019, 0.116, 10.093], [-2.24, 7.802, 9.905], [0.057, 6.429, 10.008], [-6.644, 7.833, 10.237], [-2.226, 1.558, 10.336], [-4.742, 4.553, 11.739], [0.281, 4.481, 11.779], [-4.496, 10.77, 11.935], [-3.364, 7.122, 12.587], [-2.269, 3.206, 13.212], [-6.946, 6.468, 13.355], [1.379, 5.448, 13.569], [2.787, 4.296, 13.588], [-1.104, 7.185, 13.653], [1.476, 7.095, 14.005], [-4.673, 4.881, 14.049], [0.075, 8.165, 14.077], [-6.191, 9.054, 14.123], [-0.215, 4.655, 14.126], [-1.643, 5.751, 14.153], [-4.567, 11.315, 14.254], [-0.028, 1.576, 14.099], [-4.949, 8.027, 14.366], [-3.181, 10.365, 14.415], [-1.549, 1.301, 14.885], [-4.481, 3.313, 14.908], [-3.14, 5.3, 14.908], [-0.234, 3.098, 14.928], [-0.049, 6.369, 14.874], [-4.657, 6.446, 14.944], [-1.624, 10.71, 14.94], [-0.157, 0.11, 15.023], [1.334, 2.15, 14.989], [-4.626, 9.619, 15.015], [-6.12, 5.922, 15.921], [-7.586, 6.974, 15.962], [-3.096, 3.792, 15.98], [-2.384, 8.085, 15.91], [-1.644, 2.73, 15.984], [2.119, 4.814, 15.969], [-4.608, 9.648, 16.734], [-0.082, 6.395, 16.627], [-4.566, 6.471, 16.738], [-0.093, 3.282, 16.736], [-0.164, 9.571, 16.702], [4.315, 6.388, 16.787], [-1.641, 10.65, 16.737], [2.826, 7.443, 16.712], [-3.061, 5.44, 16.713], [1.403, 2.216, 16.768], [-4.586, 11.228, 17.616], [-0.156, 7.991, 17.505], [-4.584, 8.028, 17.574], [-0.113, 4.84, 17.548], [-6.088, 9.088, 17.599], [-1.6, 5.954, 17.519], [-3.091, 10.151, 17.584], [1.375, 6.933, 17.535], [-4.552, 4.812, 17.581], [-0.126, 1.652, 17.604], [2.845, 4.307, 18.513], [-1.626, 7.505, 18.489], [-2.361, 3.26, 18.469], [-6.818, 6.432, 18.478], [-3.09, 8.556, 18.493], [1.375, 5.366, 18.507], [-0.122, 1.655, 19.302], [-4.575, 4.828, 19.283], [-4.595, 11.231, 19.399], [-0.112, 8.041, 19.328], [-4.599, 8.006, 19.366], [-0.138, 4.816, 19.336], [-6.096, 9.086, 19.389], [-1.623, 5.885, 19.33], [-3.08, 10.168, 19.364], [1.387, 6.99, 19.328], [-0.115, 3.271, 20.176], [-4.582, 6.44, 20.162], [4.327, 6.421, 20.193], [-0.13, 9.594, 20.154], [2.84, 7.494, 20.164], [-1.621, 10.674, 20.168], [1.381, 2.197, 20.191], [-3.076, 5.387, 20.165], [-4.573, 9.614, 20.261], [-0.12, 6.427, 20.218], [-1.623, 2.717, 21.029], [-6.088, 5.902, 21.028], [-2.356, 8.017, 21.067], [2.102, 4.831, 21.082], [-7.562, 6.959, 21.03], [-3.093, 3.772, 21.02], [-0.114, 6.432, 21.931], [-4.581, 9.612, 21.957], [-0.132, 3.266, 21.957], [-4.603, 6.418, 21.968], [4.368, 6.466, 21.993], [-0.121, 9.608, 21.944], [2.847, 7.499, 21.956], [-1.614, 10.698, 21.967], [1.351, 2.15, 21.988], [-3.095, 5.358, 21.965], [-0.089, 8.059, 22.793], [-4.548, 11.267, 22.812], [-0.143, 4.798, 22.821], [-4.625, 7.964, 22.81], [-1.635, 5.861, 22.806], [-6.114, 9.017, 22.81], [1.4, 6.977, 22.769], [-3.053, 10.195, 22.806], [-0.169, 1.71, 22.855], [-4.584, 4.816, 22.827]]}}, {"contact_face": "(110)", "contact_strains_percent": [-1.7, -2.6], "area_angstrom2": 114.0, "formula": "B157Cd24Te53Y17Zn24", "electron_barrier_eV": 0.5, "hole_barrier_eV": 0.97, "interface_energy_J_per_m2": 1.91, "rough_electron_barriers_at_the_semiconductors_upper_and_lower_faces_from_the_field_in_its_middle_eV": [0.57, 0.44], "k_mesh": [4, 2, 1], "largest_force_eV_per_angstrom": 0.118, "relaxation_settled": true, "thickest_mixed_layer_angstrom": 0.9, "contact_atoms": 174, "contact_atoms_over_3.6_angstrom_from_the_semiconductors": 116, "structure_from_the_learned_potential": {"lattice_angstrom": [[8.936, 0.0, 0.0], [0.0, 12.753, 0.0], [-4.372, 5.42, 41.569]], "species": ["B", "B", "B", "B", "B", "B", "B", "B", "B", "B", "B", "B", "B", "B", "B", "B", "B", "B", "B", "B", "B", "B", "B", "B", "B", "B", "B", "B", "B", "B", "Y", "B", "Y", "Y", "B", "B", "B", "B", "B", "B", "B", "B", "B", "B", "B", "B", "Zn", "Te", "Te", "Zn", "Zn", "Te", "Te", "Te", "Te", "Cd", "Te", "Te", "Cd", "Te", "Cd", "Cd", "Zn", "Te", "Zn", "Te", "Zn", "Te", "Zn", "Te", "Te", "Cd", "Te", "Cd", "Te", "Cd", "Te", "Cd", "Zn", "Te", "Zn", "Te", "Zn", "Te", "Zn", "Te", "Te", "Cd", "Te", "Cd", "Te", "Cd", "Te", "Cd", "Zn", "Te", "Zn", "Te", "Zn", "Te", "Zn", "Te", "Te", "Cd", "Te", "Cd", "Te", "Cd", "Te", "Cd", "Zn", "Te", "Zn", "Te", "Zn", "Te", "Zn", "Te", "Te", "Cd", "Te", "Cd", "Te", "Cd", "Te", "Cd", "Te", "Zn", "Te", "Zn", "Zn", "Te", "Te", "Zn", "Cd", "Cd", "Cd", "Cd", "Te", "Te", "Te", "Te", "Te", "Te", "Te", "Y", "Te", "Y", "Zn", "B", "B", "B", "Y", "Y", "Y", "B", "B", "B", "B", "B", "B", "B", "B", "B", "B", "B", "B", "B", "B", "B", "B", "B", "B", "B", "B", "B", "B", "B", "B", "B", "B", "B", "B", "B", "B", "B", "B", "B", "B", "B", "B", "B", "Y", "Y", "B", "Y", "B", "B", "B", "B", "B", "B", "B", "B", "B", "B", "B", "B", "B", "B", "B", "B", "B", "B", "B", "B", "B", "B", "B", "B", "B", "B", "B", "B", "B", "B", "B", "Y", "Y", "Y", "B", "B", "B", "B", "B", "B", "B", "B", "B", "B", "B", "B", "B", "B", "B", "B", "B", "B", "B", "B", "B", "B", "B", "B", "B", "B", "B", "B", "B", "B", "B", "B", "B", "B", "B", "B", "Y", "Y", "Y", "B", "B", "B", "B", "B", "B"], "cartesian_positions_angstrom": [[4.481, 7.55, -16.516], [7.423, 3.256, -16.44], [1.464, 3.174, -16.401], [1.429, 11.83, -16.336], [4.473, 11.638, -16.384], [0.616, 8.926, -16.386], [7.415, 7.428, -16.4], [1.598, 7.492, -16.389], [8.408, 5.983, -16.397], [5.627, 10.295, -16.32], [7.476, 11.627, -16.295], [2.621, 1.799, -16.267], [3.505, 4.714, -16.296], [4.478, 3.211, -16.288], [6.568, 0.446, -16.264], [0.036, 7.46, -15.721], [5.956, 7.491, -15.583], [3.008, 11.596, -15.534], [3.033, 7.512, -15.546], [0.004, 3.153, -15.525], [7.869, 4.644, -15.51], [5.091, 8.921, -15.506], [3.974, 6.12, -15.506], [5.955, 3.262, -15.464], [5.936, 11.796, -15.474], [2.251, 0.354, -15.434], [2.909, 3.324, -15.462], [1.108, 10.251, -15.437], [-0.029, 11.534, -15.397], [7.124, 1.878, -15.374], [7.559, 9.442, -14.722], [0.719, 0.165, -14.702], [1.406, 5.461, -14.673], [4.535, 1.102, -14.592], [8.734, 1.602, -14.556], [5.381, 6.211, -14.516], [3.648, 8.859, -14.493], [2.584, 10.264, -14.429], [6.427, 4.849, -14.387], [5.284, 7.94, -14.014], [2.498, 12.178, -13.976], [3.712, 7.095, -13.987], [6.334, 3.32, -13.767], [0.282, 3.032, -13.758], [7.912, 4.211, -13.717], [7.68, 2.331, -13.501], [0.736, 11.198, -13.284], [6.146, 11.596, -13.251], [2.441, 3.106, -13.119], [8.022, 5.746, -12.283], [3.644, 11.93, -12.311], [2.368, 6.915, -12.157], [6.627, 7.975, -12.187], [6.027, 2.093, -11.935], [0.17, 11.236, -10.521], [2.142, 9.188, -10.382], [4.606, 5.171, -9.977], [-0.016, 4.974, -9.887], [6.742, 9.813, -9.976], [4.256, 11.143, -9.913], [2.41, 3.581, -9.769], [6.65, 3.466, -9.388], [0.086, -0.15, -7.975], [6.699, 7.939, -7.831], [-0.014, 6.493, -7.717], [6.725, 1.256, -7.76], [4.372, -0.011, -7.781], [2.202, 7.9, -7.833], [4.436, 6.46, -7.746], [2.2, 1.486, -7.905], [0.0, 11.288, -5.585], [6.702, 9.564, -5.585], [0.0, 4.912, -5.585], [6.702, 3.188, -5.585], [4.468, 11.288, -5.585], [2.234, 9.564, -5.585], [4.468, 4.912, -5.585], [2.234, 3.188, -5.585], [0.0, 0.0, -3.351], [6.702, 7.841, -3.351], [0.0, 6.376, -3.351], [6.702, 1.464, -3.351], [4.468, 0.0, -3.351], [2.234, 7.841, -3.351], [4.468, 6.376, -3.351], [2.234, 1.464, -3.351], [0.0, 11.288, -1.117], [6.702, 9.564, -1.117], [0.0, 4.912, -1.117], [6.702, 3.188, -1.117], [4.468, 11.288, -1.117], [2.234, 9.564, -1.117], [4.468, 4.912, -1.117], [2.234, 3.188, -1.117], [0.0, 0.0, 1.117], [6.702, 7.841, 1.117], [0.0, 6.376, 1.117], [6.702, 1.464, 1.117], [4.468, 0.0, 1.117], [2.234, 7.841, 1.117], [4.468, 6.376, 1.117], [2.234, 1.464, 1.117], [0.0, 11.288, 3.351], [6.702, 9.564, 3.351], [0.0, 4.912, 3.351], [6.702, 3.188, 3.351], [4.468, 11.288, 3.351], [2.234, 9.564, 3.351], [4.468, 4.912, 3.351], [2.234, 3.188, 3.351], [0.0, 0.0, 5.585], [6.702, 7.841, 5.585], [0.0, 6.376, 5.585], [6.702, 1.464, 5.585], [4.468, 0.0, 5.585], [2.234, 7.841, 5.585], [4.468, 6.376, 5.585], [2.234, 1.464, 5.585], [0.0, 11.29, 7.799], [6.705, 9.582, 7.79], [0.004, 4.934, 7.882], [6.699, 3.214, 7.77], [4.464, 11.291, 7.886], [2.23, 9.568, 7.795], [4.48, 4.956, 7.824], [2.258, 3.239, 7.734], [2.262, 1.465, 9.902], [4.47, 6.482, 9.992], [6.704, 1.422, 9.954], [8.915, 6.405, 10.114], [0.04, 12.722, 10.044], [6.716, 7.864, 10.072], [2.201, 7.874, 10.1], [4.476, 12.711, 10.197], [6.597, 3.371, 11.858], [2.244, 10.021, 11.889], [2.233, 3.398, 11.918], [6.832, 9.753, 12.106], [4.39, 5.148, 12.246], [8.93, 11.499, 12.34], [4.574, 11.345, 12.556], [8.82, 5.044, 12.561], [2.134, 1.327, 13.806], [6.281, 1.862, 14.33], [7.329, 8.358, 14.84], [6.117, 4.849, 14.863], [2.522, 7.974, 15.104], [0.286, 3.172, 15.278], [3.142, 12.202, 15.571], [2.326, 10.127, 16.21], [1.185, 11.285, 16.3], [7.02, 2.707, 16.355], [6.099, 10.774, 16.341], [3.332, 2.276, 16.398], [0.148, 6.52, 16.459], [4.243, 7.334, 16.576], [8.12, 1.391, 16.672], [5.032, 5.862, 16.714], [7.433, 4.293, 17.175], [4.527, 4.341, 17.158], [0.798, 1.526, 17.13], [1.497, 4.526, 17.194], [7.619, 8.656, 17.185], [8.684, 11.508, 17.157], [6.663, 5.848, 17.213], [7.485, 12.726, 17.193], [4.433, 0.208, 17.253], [3.729, 10.077, 17.238], [4.741, 8.769, 17.243], [1.53, 12.737, 17.264], [1.717, 8.683, 17.304], [5.67, 3.074, 17.337], [2.629, 7.231, 17.336], [1.26, 2.979, 17.967], [3.035, 4.285, 18.009], [5.991, 12.737, 18.02], [0.197, 8.643, 18.04], [8.113, 10.103, 18.053], [7.141, 7.22, 18.092], [0.01, 4.286, 18.092], [2.146, 5.824, 18.102], [5.161, 1.576, 18.124], [6.153, 8.721, 18.116], [4.213, 11.467, 18.107], [0.006, 0.302, 18.108], [3.006, 0.028, 18.211], [5.981, 4.558, 18.21], [3.232, 8.629, 18.187], [0.597, 5.762, 18.934], [3.598, 1.521, 18.987], [8.65, 7.195, 18.98], [2.65, 2.901, 18.998], [1.644, 10.75, 19.029], [7.55, 2.273, 19.048], [6.639, 10.103, 19.089], [4.612, 6.553, 19.074], [5.621, 11.436, 19.129], [0.09, 0.223, 19.832], [3.164, 8.578, 19.89], [6.016, 4.521, 19.928], [3.046, 0.13, 19.942], [6.093, 8.64, 19.904], [0.072, 4.366, 19.886], [5.107, 1.602, 19.914], [8.18, 10.125, 19.872], [2.092, 5.823, 19.898], [6.108, 0.18, 19.859], [0.193, 8.643, 19.867], [3.093, 4.368, 19.866], [4.038, 11.449, 19.889], [7.154, 7.236, 19.914], [1.122, 2.956, 19.86], [1.583, 0.104, 20.762], [4.655, 8.68, 20.805], [7.568, 4.36, 20.769], [8.643, 11.507, 20.743], [2.558, 7.189, 20.803], [5.603, 2.994, 20.778], [7.547, 0.166, 20.741], [1.635, 8.68, 20.754], [4.514, 4.376, 20.781], [0.634, 1.601, 20.762], [3.55, 10.06, 20.74], [6.681, 5.873, 20.833], [4.587, 0.139, 20.784], [7.605, 8.716, 20.793], [1.586, 4.403, 20.802], [6.11, 10.762, 21.655], [0.145, 6.514, 21.678], [3.112, 2.272, 21.649], [1.159, 11.445, 21.724], [4.126, 7.195, 21.602], [7.114, 2.945, 21.69], [8.069, 1.563, 21.71], [2.109, 10.064, 21.748], [5.104, 5.816, 21.607], [4.587, 0.17, 22.496], [7.56, 8.689, 22.523], [1.607, 4.428, 22.529], [7.517, 0.088, 22.495], [1.571, 8.587, 22.531], [4.558, 4.396, 22.54], [0.676, 1.626, 22.533], [3.689, 10.072, 22.504], [6.585, 5.869, 22.599], [1.633, 0.158, 22.539], [4.6, 8.58, 22.57], [7.564, 4.401, 22.578], [8.568, 11.455, 22.558], [2.669, 7.203, 22.585], [5.623, 2.988, 22.581], [6.093, 0.091, 23.38], [0.13, 8.602, 23.428], [3.137, 4.367, 23.439], [4.149, 11.453, 23.364], [7.094, 7.234, 23.479], [1.142, 2.981, 23.444], [3.077, 0.111, 23.383], [6.046, 8.638, 23.418], [0.102, 4.411, 23.427], [5.148, 1.587, 23.394], [8.098, 10.09, 23.464], [2.188, 5.84, 23.488], [0.089, 0.209, 23.378], [3.067, 8.697, 23.435], [6.022, 4.46, 23.492], [1.588, 10.782, 24.335], [4.605, 6.512, 24.335], [7.587, 2.268, 24.342], [5.598, 11.455, 24.364], [8.637, 7.186, 24.344], [2.684, 2.91, 24.279], [3.64, 1.526, 24.294], [6.559, 10.062, 24.345], [0.66, 5.814, 24.38]]}, "structure_relaxed_in_r2scan": {"lattice_angstrom": [[8.936, 0.0, 0.0], [0.0, 12.753, 0.0], [-4.643, 5.257, 41.893]], "species": ["B", "B", "B", "B", "B", "B", "B", "B", "B", "B", "B", "B", "B", "B", "B", "B", "B", "B", "B", "B", "B", "B", "B", "B", "B", "B", "B", "B", "B", "B", "Y", "B", "Y", "Y", "B", "B", "B", "B", "B", "B", "B", "B", "B", "B", "B", "B", "Zn", "Te", "Te", "Zn", "Zn", "Te", "Te", "Te", "Te", "Cd", "Te", "Te", "Cd", "Te", "Cd", "Cd", "Zn", "Te", "Zn", "Te", "Zn", "Te", "Zn", "Te", "Te", "Cd", "Te", "Cd", "Te", "Cd", "Te", "Cd", "Zn", "Te", "Zn", "Te", "Zn", "Te", "Zn", "Te", "Te", "Cd", "Te", "Cd", "Te", "Cd", "Te", "Cd", "Zn", "Te", "Zn", "Te", "Zn", "Te", "Zn", "Te", "Te", "Cd", "Te", "Cd", "Te", "Cd", "Te", "Cd", "Zn", "Te", "Zn", "Te", "Zn", "Te", "Zn", "Te", "Te", "Cd", "Te", "Cd", "Te", "Cd", "Te", "Cd", "Te", "Zn", "Te", "Zn", "Zn", "Te", "Te", "Zn", "Cd", "Cd", "Cd", "Cd", "Te", "Te", "Te", "Te", "Te", "Te", "Te", "Y", "Te", "Y", "Zn", "B", "B", "B", "Y", "Y", "Y", "B", "B", "B", "B", "B", "B", "B", "B", "B", "B", "B", "B", "B", "B", "B", "B", "B", "B", "B", "B", "B", "B", "B", "B", "B", "B", "B", "B", "B", "B", "B", "B", "B", "B", "B", "B", "B", "Y", "Y", "B", "Y", "B", "B", "B", "B", "B", "B", "B", "B", "B", "B", "B", "B", "B", "B", "B", "B", "B", "B", "B", "B", "B", "B", "B", "B", "B", "B", "B", "B", "B", "B", "B", "Y", "Y", "Y", "B", "B", "B", "B", "B", "B", "B", "B", "B", "B", "B", "B", "B", "B", "B", "B", "B", "B", "B", "B", "B", "B", "B", "B", "B", "B", "B", "B", "B", "B", "B", "B", "B", "B", "B", "B", "Y", "Y", "Y", "B", "B", "B", "B", "B", "B"], "cartesian_positions_angstrom": [[4.507, 7.559, -16.587], [7.499, 3.283, -16.442], [1.539, 3.287, -16.452], [1.51, 11.842, -16.408], [4.554, 11.761, -16.396], [0.59, 8.95, -16.443], [7.485, 7.498, -16.496], [1.569, 7.534, -16.479], [8.484, 6.077, -16.424], [5.607, 10.335, -16.426], [7.546, 11.72, -16.391], [2.641, 1.853, -16.347], [3.486, 4.749, -16.374], [4.524, 3.272, -16.344], [6.546, 0.473, -16.301], [0.054, 7.522, -15.637], [6.013, 7.57, -15.656], [3.105, 11.71, -15.548], [3.022, 7.555, -15.62], [0.108, 3.289, -15.576], [7.932, 4.715, -15.553], [5.11, 8.96, -15.598], [3.93, 6.154, -15.556], [5.995, 3.31, -15.515], [6.045, 11.743, -15.509], [2.259, 0.413, -15.505], [2.986, 3.333, -15.493], [1.1, 10.272, -15.484], [0.029, 11.602, -15.475], [7.088, 1.911, -15.381], [7.572, 9.486, -14.773], [0.721, 0.251, -14.771], [1.433, 5.556, -14.72], [4.555, 1.14, -14.663], [8.738, 1.706, -14.649], [5.389, 6.274, -14.622], [3.667, 8.899, -14.572], [2.613, 10.329, -14.521], [6.452, 4.925, -14.477], [5.287, 7.996, -14.096], [2.548, 12.259, -14.011], [3.708, 7.159, -14.06], [6.333, 3.404, -13.804], [0.299, 3.12, -13.841], [7.897, 4.295, -13.731], [7.695, 2.417, -13.557], [0.805, 11.245, -13.382], [6.245, 11.662, -13.281], [2.461, 3.173, -13.193], [8.071, 5.857, -12.31], [3.72, 12.018, -12.355], [2.399, 6.959, -12.188], [6.614, 8.027, -12.23], [6.054, 2.157, -11.988], [0.132, 11.245, -10.48], [2.13, 9.201, -10.422], [4.622, 5.164, -9.969], [-0.016, 4.976, -9.901], [6.698, 9.812, -10.005], [4.234, 11.164, -9.953], [2.412, 3.64, -9.623], [6.664, 3.447, -9.408], [0.085, -0.176, -7.995], [6.703, 7.946, -7.845], [-0.006, 6.495, -7.728], [6.74, 1.257, -7.758], [4.39, -0.012, -7.8], [2.21, 7.915, -7.849], [4.443, 6.47, -7.751], [2.202, 1.467, -7.884], [0.0, 11.288, -5.585], [6.702, 9.564, -5.585], [0.0, 4.912, -5.585], [6.702, 3.188, -5.585], [4.468, 11.288, -5.585], [2.234, 9.564, -5.585], [4.468, 4.912, -5.585], [2.234, 3.188, -5.585], [0.0, 0.0, -3.351], [6.702, 7.841, -3.351], [0.0, 6.376, -3.351], [6.702, 1.464, -3.351], [4.468, 0.0, -3.351], [2.234, 7.841, -3.351], [4.468, 6.376, -3.351], [2.234, 1.464, -3.351], [0.0, 11.288, -1.117], [6.702, 9.564, -1.117], [0.0, 4.912, -1.117], [6.702, 3.188, -1.117], [4.468, 11.288, -1.117], [2.234, 9.564, -1.117], [4.468, 4.912, -1.117], [2.234, 3.188, -1.117], [0.0, 0.0, 1.117], [6.702, 7.841, 1.117], [0.0, 6.376, 1.117], [6.702, 1.464, 1.117], [4.468, 0.0, 1.117], [2.234, 7.841, 1.117], [4.468, 6.376, 1.117], [2.234, 1.464, 1.117], [0.0, 11.288, 3.351], [6.702, 9.564, 3.351], [0.0, 4.912, 3.351], [6.702, 3.188, 3.351], [4.468, 11.288, 3.351], [2.234, 9.564, 3.351], [4.468, 4.912, 3.351], [2.234, 3.188, 3.351], [0.0, 0.0, 5.585], [6.702, 7.841, 5.585], [0.0, 6.376, 5.585], [6.702, 1.464, 5.585], [4.468, 0.0, 5.585], [2.234, 7.841, 5.585], [4.468, 6.376, 5.585], [2.234, 1.464, 5.585], [0.011, 11.326, 7.825], [6.725, 9.6, 7.792], [0.004, 4.942, 7.891], [6.736, 3.185, 7.814], [4.48, 11.32, 7.871], [2.23, 9.608, 7.784], [4.481, 4.889, 7.768], [2.221, 3.206, 7.784], [2.259, 1.534, 10.019], [4.428, 6.426, 9.916], [6.777, 1.452, 10.029], [8.938, 6.395, 10.18], [0.099, 12.699, 10.158], [6.697, 7.804, 10.016], [2.21, 7.854, 10.016], [4.48, 12.8, 10.174], [6.751, 3.369, 12.011], [2.336, 9.793, 12.025], [2.365, 3.328, 12.233], [6.706, 9.912, 11.791], [4.469, 5.156, 12.2], [8.968, 11.31, 12.365], [4.526, 11.444, 12.464], [8.904, 5.111, 12.742], [1.85, 1.299, 14.044], [5.934, 2.116, 14.446], [7.231, 8.309, 15.164], [6.114, 5.212, 14.864], [2.521, 8.282, 14.602], [0.059, 3.196, 15.618], [2.878, 12.199, 15.795], [1.951, 9.845, 16.165], [0.993, 11.163, 16.421], [6.748, 2.778, 16.511], [5.7, 10.624, 16.595], [3.173, 2.369, 16.564], [0.45, 6.646, 16.46], [3.775, 7.226, 16.207], [7.783, 1.346, 16.722], [4.582, 5.854, 16.618], [7.331, 4.402, 17.218], [4.548, 4.43, 17.523], [0.459, 1.424, 17.344], [1.528, 4.401, 17.42], [7.399, 8.436, 17.526], [8.475, 11.432, 17.415], [6.122, 5.651, 17.478], [7.247, 12.664, 17.331], [4.194, 0.028, 17.444], [3.193, 9.856, 17.554], [4.22, 8.433, 17.532], [1.184, 12.59, 17.419], [1.624, 8.722, 17.603], [5.446, 2.892, 17.588], [2.651, 7.259, 17.629], [0.926, 2.885, 18.203], [3.013, 4.348, 18.338], [5.784, 12.682, 18.204], [0.041, 8.651, 18.315], [7.904, 10.011, 18.263], [6.718, 7.04, 18.335], [-0.112, 4.331, 18.153], [2.066, 5.794, 18.375], [4.869, 1.456, 18.334], [5.761, 8.479, 18.317], [3.744, 11.313, 18.358], [-0.247, 0.145, 18.359], [2.707, -0.026, 18.315], [5.991, 4.254, 18.498], [2.932, 8.562, 18.664], [0.427, 5.765, 19.002], [3.309, 1.453, 19.145], [8.364, 7.142, 18.962], [2.43, 2.882, 19.138], [1.357, 10.666, 19.338], [7.341, 2.18, 19.194], [6.318, 9.951, 19.103], [4.408, 6.424, 19.369], [5.312, 11.298, 19.165], [-0.187, 0.102, 20.084], [2.879, 8.521, 20.308], [5.937, 4.289, 20.196], [2.793, 0.026, 20.096], [5.874, 8.558, 20.134], [-0.049, 4.391, 20.073], [4.805, 1.469, 20.118], [7.807, 9.971, 20.093], [1.79, 5.72, 20.161], [5.79, -0.001, 20.048], [-0.121, 8.479, 20.129], [2.915, 4.307, 20.112], [3.861, 11.354, 20.157], [6.951, 7.126, 20.139], [0.896, 2.882, 20.056], [1.35, 0.026, 20.965], [4.438, 8.569, 21.075], [7.462, 4.352, 21.03], [8.293, 11.369, 20.97], [2.296, 7.064, 21.098], [5.306, 2.848, 21.02], [7.239, 0.032, 20.947], [1.305, 8.497, 21.07], [4.35, 4.308, 21.018], [0.412, 1.512, 20.974], [3.413, 9.991, 21.086], [6.437, 5.762, 21.058], [4.301, 0.06, 21.025], [7.353, 8.553, 21.068], [1.419, 4.271, 21.053], [5.836, 10.676, 21.883], [-0.087, 6.412, 21.969], [2.867, 2.164, 21.867], [0.884, 11.338, 21.872], [3.874, 7.114, 21.876], [6.878, 2.88, 21.805], [7.8, 1.478, 21.817], [1.854, 9.958, 21.879], [4.871, 5.744, 21.88], [4.329, 0.061, 22.731], [7.337, 8.564, 22.811], [1.406, 4.282, 22.795], [7.279, 0.035, 22.722], [1.363, 8.551, 22.849], [4.365, 4.306, 22.794], [0.365, 1.504, 22.754], [3.34, 9.976, 22.842], [6.353, 5.744, 22.844], [1.366, 0.037, 22.744], [4.369, 8.523, 22.834], [7.361, 4.273, 22.836], [8.329, 11.359, 22.781], [2.404, 7.092, 22.864], [5.411, 2.868, 22.808], [5.856, 0.01, 23.615], [-0.079, 8.557, 23.729], [2.935, 4.28, 23.687], [3.829, 11.361, 23.658], [6.839, 7.114, 23.736], [0.875, 2.847, 23.675], [2.806, 0.04, 23.614], [5.813, 8.533, 23.684], [-0.115, 4.294, 23.713], [4.907, 1.483, 23.649], [7.855, 10.003, 23.708], [1.943, 5.719, 23.753], [-0.15, 0.076, 23.636], [2.868, 8.536, 23.751], [5.839, 4.314, 23.743], [1.353, 10.698, 24.598], [4.382, 6.405, 24.602], [7.347, 2.14, 24.617], [5.344, 11.345, 24.55], [8.389, 7.108, 24.58], [2.426, 2.825, 24.51], [3.379, 1.451, 24.512], [6.309, 9.98, 24.53], [0.412, 5.731, 24.614]]}}, {"contact_face": "(111)", "contact_strains_percent": [-2.6, -3.7], "area_angstrom2": 114.0, "formula": "B210Cd24Te53Y21Zn26", "electron_barrier_eV": 0.33, "hole_barrier_eV": 1.15, "interface_energy_J_per_m2": 1.69, "rough_electron_barriers_at_the_semiconductors_upper_and_lower_faces_from_the_field_in_its_middle_eV": [0.57, 0.09], "k_mesh": [4, 2, 1], "largest_force_eV_per_angstrom": 0.105, "relaxation_settled": true, "thickest_mixed_layer_angstrom": 1.4, "contact_atoms": 231, "contact_atoms_over_3.6_angstrom_from_the_semiconductors": 161, "structure_from_the_learned_potential": {"lattice_angstrom": [[-8.936, 0.0, 0.0], [-4.468, -12.753, 0.0], [-1.603, 2.036, 45.206]], "species": ["B", "B", "B", "B", "B", "B", "B", "B", "B", "B", "B", "B", "B", "B", "B", "B", "B", "B", "B", "B", "B", "B", "B", "B", "B", "B", "B", "B", "B", "B", "B", "B", "B", "B", "B", "B", "B", "B", "B", "B", "B", "B", "B", "B", "B", "Y", "Y", "Y", "Y", "Y", "B", "B", "B", "B", "B", "B", "B", "B", "B", "B", "B", "B", "B", "B", "B", "Zn", "Te", "Te", "Te", "Zn", "Zn", "Te", "Y", "Te", "Cd", "Cd", "Te", "Te", "Te", "Cd", "Cd", "Zn", "Te", "Zn", "Te", "Zn", "Te", "Zn", "Te", "Te", "Cd", "Te", "Cd", "Te", "Cd", "Te", "Cd", "Zn", "Te", "Zn", "Te", "Zn", "Te", "Zn", "Te", "Te", "Cd", "Te", "Cd", "Te", "Cd", "Te", "Cd", "Zn", "Te", "Zn", "Te", "Zn", "Te", "Zn", "Te", "Te", "Cd", "Te", "Cd", "Te", "Cd", "Te", "Cd", "Zn", "Te", "Zn", "Te", "Zn", "Te", "Zn", "Te", "Te", "Cd", "Te", "Cd", "Te", "Cd", "Te", "Cd", "Zn", "Zn", "Zn", "Te", "Te", "Te", "Te", "Zn", "Cd", "Cd", "Te", "Cd", "Te", "Te", "Cd", "Te", "Te", "Zn", "Zn", "Te", "Te", "Te", "Te", "Zn", "B", "B", "B", "B", "B", "B", "B", "B", "B", "B", "B", "B", "B", "B", "B", "Y", "Y", "Y", "Y", "Y", "B", "B", "B", "B", "B", "B", "B", "B", "B", "B", "B", "B", "B", "B", "B", "B", "B", "B", "B", "B", "B", "B", "B", "B", "B", "B", "B", "B", "B", "B", "B", "B", "B", "B", "B", "B", "B", "B", "B", "B", "B", "B", "B", "B", "B", "B", "B", "B", "B", "B", "B", "B", "B", "B", "B", "B", "B", "B", "B", "B", "Y", "Y", "Y", "Y", "Y", "B", "B", "B", "B", "B", "B", "B", "B", "B", "B", "B", "B", "B", "B", "B", "B", "B", "B", "B", "B", "B", "B", "B", "B", "B", "B", "B", "B", "B", "B", "B", "B", "B", "B", "B", "B", "B", "B", "B", "B", "B", "B", "B", "B", "B", "B", "B", "B", "B", "B", "B", "B", "B", "B", "B", "B", "B", "B", "B", "B", "Y", "Y", "Y", "Y", "Y", "B", "B", "B", "B", "B", "B", "B", "B", "B", "B", "B", "B", "B", "B", "B"], "cartesian_positions_angstrom": [[-5.425, -2.549, -17.262], [-11.284, -7.555, -17.275], [-3.954, -3.366, -17.276], [-2.343, -5.883, -17.278], [-9.877, -10.186, -17.26], [-3.959, -10.09, -17.273], [-8.43, -11.027, -17.238], [-2.479, -2.462, -17.076], [-8.422, -2.411, -17.242], [-5.433, -10.894, -17.219], [-11.341, -12.641, -17.166], [-2.411, -0.801, -17.13], [-9.875, -3.244, -17.251], [-9.819, -4.956, -17.038], [-8.387, -0.699, -17.064], [-8.401, -5.84, -17.028], [-5.378, -12.632, -17.066], [-6.973, -10.098, -17.021], [-11.41, -10.986, -17.106], [-5.375, -7.592, -17.047], [-3.876, -5.09, -17.048], [-5.367, -0.818, -17.063], [-6.965, -3.326, -17.015], [-3.88, -8.362, -17.064], [-8.406, -7.579, -17.046], [-6.901, -8.433, -17.014], [-8.385, -12.737, -17.039], [-6.89, -4.992, -17.021], [-9.823, -8.472, -17.049], [-5.372, -5.861, -17.02], [-2.056, -5.106, -15.746], [-11.014, -8.366, -15.754], [-6.243, -2.386, -15.719], [-1.782, -3.391, -15.746], [-3.408, -4.019, -15.744], [-10.748, -10.082, -15.757], [-3.434, -9.437, -15.746], [-7.88, -1.713, -15.707], [-6.447, -12.701, -15.657], [-6.409, -0.665, -15.68], [-6.296, -10.99, -15.671], [-7.892, -11.706, -15.686], [-7.904, -6.721, -15.554], [-6.349, -7.587, -15.539], [-6.377, -5.834, -15.518], [-3.948, -6.732, -14.954], [-3.9, -1.566, -14.921], [-12.827, -11.885, -14.939], [-8.344, -9.205, -14.872], [-8.304, -4.193, -14.8], [-10.507, -7.555, -14.357], [-1.356, -0.97, -14.475], [-5.731, -3.202, -14.326], [-9.037, -6.763, -14.234], [-4.355, -9.418, -14.292], [-10.494, -5.861, -14.282], [-10.338, -10.858, -14.292], [-4.291, -4.053, -14.276], [-8.858, -1.723, -14.249], [-5.882, -10.174, -14.235], [-1.367, -2.635, -14.266], [-10.369, -12.599, -14.245], [-8.847, -11.707, -14.256], [-5.793, -4.881, -14.186], [-5.789, -8.46, -14.148], [-6.899, -1.609, -13.404], [-2.414, -4.142, -12.804], [-11.42, -9.414, -12.778], [-7.045, -11.475, -12.565], [-5.676, -7.537, -12.334], [-8.432, -6.977, -12.321], [-6.632, -5.021, -12.03], [-10.057, -12.073, -11.894], [-8.813, -1.207, -10.251], [-6.859, -9.802, -10.081], [-2.01, -3.03, -10.098], [-4.383, -1.421, -10.009], [-4.71, -7.894, -9.889], [-8.946, -7.868, -9.907], [-6.701, -3.012, -9.929], [-11.314, -9.323, -9.767], [-8.959, -6.306, -7.727], [-11.136, -11.343, -7.87], [-4.533, -6.296, -7.742], [-6.654, -11.352, -7.792], [-4.396, -0.03, -7.764], [-6.746, -4.859, -7.822], [-8.906, -0.123, -7.862], [-2.258, -4.855, -7.936], [-8.936, -7.841, -5.585], [-11.169, -9.564, -5.585], [-4.468, -7.841, -5.585], [-6.702, -9.564, -5.585], [-4.468, -1.464, -5.585], [-6.702, -3.188, -5.585], [-8.936, -1.464, -5.585], [-2.234, -3.188, -5.585], [-8.936, -6.376, -3.351], [-11.169, -11.288, -3.351], [-4.468, -6.376, -3.351], [-6.702, -11.288, -3.351], [-4.468, 0.0, -3.351], [-6.702, -4.912, -3.351], [-8.936, 0.0, -3.351], [-2.234, -4.912, -3.351], [-8.936, -7.841, -1.117], [-11.169, -9.564, -1.117], [-4.468, -7.841, -1.117], [-6.702, -9.564, -1.117], [-4.468, -1.464, -1.117], [-6.702, -3.188, -1.117], [-8.936, -1.464, -1.117], [-2.234, -3.188, -1.117], [-8.936, -6.376, 1.117], [-11.169, -11.288, 1.117], [-4.468, -6.376, 1.117], [-6.702, -11.288, 1.117], [-4.468, 0.0, 1.117], [-6.702, -4.912, 1.117], [-8.936, 0.0, 1.117], [-2.234, -4.912, 1.117], [-8.936, -7.841, 3.351], [-11.169, -9.564, 3.351], [-4.468, -7.841, 3.351], [-6.702, -9.564, 3.351], [-4.468, -1.464, 3.351], [-6.702, -3.188, 3.351], [-8.936, -1.464, 3.351], [-2.234, -3.188, 3.351], [-8.936, -6.376, 5.585], [-11.169, -11.288, 5.585], [-4.468, -6.376, 5.585], [-6.702, -11.288, 5.585], [-4.468, 0.0, 5.585], [-6.702, -4.912, 5.585], [-8.936, 0.0, 5.585], [-2.234, -4.912, 5.585], [-8.941, -7.855, 7.79], [-11.167, -9.581, 7.828], [-4.458, -7.83, 7.831], [-6.696, -9.541, 7.79], [-4.455, -1.476, 7.82], [-6.69, -3.207, 7.818], [-8.943, -1.509, 7.755], [-2.236, -3.233, 7.845], [-0.075, -0.065, 9.946], [-8.904, -12.701, 9.999], [-4.469, -6.324, 10.034], [-11.213, -11.354, 10.042], [-2.181, -4.972, 10.086], [-6.729, -4.924, 10.072], [-6.692, -11.244, 10.04], [-8.905, -6.522, 10.079], [-6.87, -2.927, 12.049], [-11.128, -9.493, 12.098], [-4.417, -1.478, 12.192], [-2.108, -3.161, 12.204], [-9.054, -1.247, 12.244], [-4.433, -7.767, 12.28], [-6.683, -9.54, 12.273], [-8.929, -7.871, 12.322], [-7.091, -5.41, 14.291], [-4.605, -6.455, 14.566], [-3.621, -0.77, 14.584], [-6.464, -11.379, 14.743], [-2.431, -4.372, 14.91], [-11.418, -9.899, 15.101], [-7.049, -2.058, 15.172], [-6.868, -7.848, 15.255], [-8.032, -5.304, 16.434], [-4.95, -12.244, 16.502], [-9.579, -4.517, 16.491], [-7.977, -10.61, 16.478], [-7.915, -0.406, 16.54], [-4.954, -7.377, 16.498], [-9.529, -9.792, 16.511], [-3.635, -3.088, 16.528], [-3.68, -1.384, 16.516], [-12.34, -11.451, 16.564], [-8.083, -8.912, 16.511], [-3.483, -8.256, 16.581], [-5.169, -2.254, 16.597], [-8.119, -3.584, 16.602], [-3.511, -6.584, 16.676], [-5.574, -4.721, 17.153], [-1.138, -2.056, 17.154], [-9.986, -7.262, 17.201], [-9.97, -12.366, 17.221], [-5.527, -9.793, 17.234], [-7.487, -6.286, 17.814], [-3.085, -0.471, 17.862], [-6.012, -12.318, 17.882], [-6.018, -7.28, 17.894], [-7.546, -11.477, 17.877], [-7.631, -8.025, 17.93], [-10.492, -4.532, 17.966], [-2.939, -5.606, 17.954], [-3.197, -3.904, 17.982], [-10.425, -9.767, 17.994], [-7.427, -1.166, 18.047], [-11.987, -8.992, 18.042], [-11.876, -10.729, 18.048], [-6.063, -2.289, 18.067], [-7.718, -2.864, 18.086], [-8.536, -6.426, 19.237], [-10.019, -5.617, 19.275], [-8.561, -1.364, 19.342], [-6.959, -3.828, 19.355], [-1.044, -0.476, 19.325], [-2.465, -2.981, 19.296], [-4.07, -5.464, 19.298], [-6.961, -8.937, 19.308], [-7.043, -5.497, 19.369], [-2.552, -1.316, 19.339], [-7.005, -10.605, 19.32], [-5.516, -6.305, 19.296], [-5.482, -8.029, 19.435], [-8.524, -11.468, 19.364], [-4.071, -0.446, 19.362], [-4.051, -8.896, 19.484], [-5.567, -1.212, 19.364], [-10.013, -10.707, 19.392], [-5.51, -11.495, 19.395], [-4.087, -10.616, 19.372], [-9.961, -8.956, 19.487], [-2.596, -6.413, 19.465], [-4.012, -3.743, 19.534], [-11.471, -8.069, 19.451], [-8.493, -8.143, 19.472], [-11.556, -11.51, 19.576], [-5.488, -2.929, 19.581], [-9.95, -3.916, 19.55], [-7.101, -0.425, 19.588], [-8.502, -3.07, 19.598], [-6.549, -8.115, 20.833], [-1.961, -5.488, 20.827], [-6.605, -3.06, 20.911], [-2.026, -0.428, 20.81], [-10.925, -10.631, 20.918], [-8.012, -7.142, 20.826], [-3.563, -4.752, 20.873], [-8.023, -2.048, 20.911], [-8.036, -12.323, 20.838], [-3.556, -9.868, 20.882], [-6.439, -6.376, 20.813], [-2.145, -3.758, 20.863], [-6.418, -1.333, 20.912], [-6.55, -11.424, 20.832], [-11.006, -8.902, 20.917], [-12.989, -12.337, 21.604], [-8.492, -9.775, 21.563], [-4.038, -7.239, 21.584], [-8.497, -4.688, 21.61], [-4.026, -2.126, 21.6], [-6.013, -8.902, 22.262], [-10.452, -6.303, 22.256], [-6.099, -3.875, 22.323], [-1.553, -1.224, 22.247], [-10.514, -11.485, 22.313], [-4.525, -9.859, 22.301], [-8.963, -7.19, 22.254], [-4.518, -4.681, 22.29], [-8.995, -2.121, 22.312], [-8.954, -12.267, 22.284], [-6.099, -10.636, 22.283], [-10.506, -8.048, 22.296], [-5.985, -5.612, 22.281], [-1.629, -2.954, 22.294], [-5.934, -0.484, 22.315], [-7.05, -8.972, 23.686], [-2.567, -6.377, 23.671], [-7.026, -3.797, 23.823], [-2.567, -1.31, 23.69], [-11.461, -11.422, 23.799], [-3.998, -10.611, 23.83], [-8.475, -8.105, 23.682], [-4.043, -5.586, 23.725], [-8.472, -2.96, 23.802], [-4.031, -0.491, 23.666], [-5.563, -8.092, 23.789], [-9.992, -5.507, 23.762], [-5.514, -2.963, 23.726], [-1.06, -0.424, 23.745], [-9.93, -10.599, 23.706], [-5.481, -11.517, 23.686], [-9.978, -8.943, 23.735], [-5.562, -6.434, 23.778], [-9.964, -3.845, 23.723], [-5.546, -1.305, 23.81], [-6.998, -10.702, 23.813], [-11.494, -8.101, 23.751], [-7.037, -5.522, 23.716], [-2.56, -3.039, 23.786], [-7.028, -0.401, 23.701], [-4.02, -8.893, 23.689], [-8.477, -6.371, 23.754], [-4.015, -3.854, 23.787], [-8.47, -1.234, 23.725], [-8.454, -11.528, 23.836], [-5.096, -10.722, 25.199], [-9.436, -8.062, 25.183], [-5.027, -5.555, 25.199], [-9.498, -3.035, 25.237], [-4.92, -0.378, 25.181], [-6.528, -9.733, 25.197], [-10.98, -7.17, 25.173], [-6.561, -4.718, 25.242], [-2.054, -2.132, 25.197], [-10.985, -12.364, 25.198], [-4.928, -8.994, 25.182], [-9.452, -6.326, 25.234], [-5.082, -3.799, 25.206], [-0.49, -1.3, 25.2], [-9.543, -11.399, 25.216], [-7.018, -2.149, 25.908], [-7.001, -12.33, 25.91], [-11.464, -9.781, 25.889], [-7.02, -7.224, 25.911], [-2.517, -4.682, 25.9], [-4.606, -11.52, 26.634], [-8.928, -8.854, 26.622], [-4.598, -6.418, 26.592], [-9.016, -3.809, 26.69], [-4.438, -1.208, 26.593], [-11.951, -12.277, 26.595], [-7.488, -9.814, 26.604], [-3.007, -7.141, 26.598], [-7.485, -4.686, 26.691], [-3.012, -2.208, 26.61], [-8.909, -0.506, 26.628], [-9.067, -10.598, 26.653], [-4.444, -8.148, 26.581], [-9.004, -5.557, 26.692], [-4.613, -2.937, 26.602]]}, "structure_relaxed_in_r2scan": {"lattice_angstrom": [[-8.936, 0.0, 0.0], [-4.468, -12.753, 0.0], [-1.524, 2.07, 45.283]], "species": ["B", "B", "B", "B", "B", "B", "B", "B", "B", "B", "B", "B", "B", "B", "B", "B", "B", "B", "B", "B", "B", "B", "B", "B", "B", "B", "B", "B", "B", "B", "B", "B", "B", "B", "B", "B", "B", "B", "B", "B", "B", "B", "B", "B", "B", "Y", "Y", "Y", "Y", "Y", "B", "B", "B", "B", "B", "B", "B", "B", "B", "B", "B", "B", "B", "B", "B", "Zn", "Te", "Te", "Te", "Zn", "Zn", "Te", "Y", "Te", "Cd", "Cd", "Te", "Te", "Te", "Cd", "Cd", "Zn", "Te", "Zn", "Te", "Zn", "Te", "Zn", "Te", "Te", "Cd", "Te", "Cd", "Te", "Cd", "Te", "Cd", "Zn", "Te", "Zn", "Te", "Zn", "Te", "Zn", "Te", "Te", "Cd", "Te", "Cd", "Te", "Cd", "Te", "Cd", "Zn", "Te", "Zn", "Te", "Zn", "Te", "Zn", "Te", "Te", "Cd", "Te", "Cd", "Te", "Cd", "Te", "Cd", "Zn", "Te", "Zn", "Te", "Zn", "Te", "Zn", "Te", "Te", "Cd", "Te", "Cd", "Te", "Cd", "Te", "Cd", "Zn", "Zn", "Zn", "Te", "Te", "Te", "Te", "Zn", "Cd", "Cd", "Te", "Cd", "Te", "Te", "Cd", "Te", "Te", "Zn", "Zn", "Te", "Te", "Te", "Te", "Zn", "B", "B", "B", "B", "B", "B", "B", "B", "B", "B", "B", "B", "B", "B", "B", "Y", "Y", "Y", "Y", "Y", "B", "B", "B", "B", "B", "B", "B", "B", "B", "B", "B", "B", "B", "B", "B", "B", "B", "B", "B", "B", "B", "B", "B", "B", "B", "B", "B", "B", "B", "B", "B", "B", "B", "B", "B", "B", "B", "B", "B", "B", "B", "B", "B", "B", "B", "B", "B", "B", "B", "B", "B", "B", "B", "B", "B", "B", "B", "B", "B", "B", "Y", "Y", "Y", "Y", "Y", "B", "B", "B", "B", "B", "B", "B", "B", "B", "B", "B", "B", "B", "B", "B", "B", "B", "B", "B", "B", "B", "B", "B", "B", "B", "B", "B", "B", "B", "B", "B", "B", "B", "B", "B", "B", "B", "B", "B", "B", "B", "B", "B", "B", "B", "B", "B", "B", "B", "B", "B", "B", "B", "B", "B", "B", "B", "B", "B", "B", "Y", "Y", "Y", "Y", "Y", "B", "B", "B", "B", "B", "B", "B", "B", "B", "B", "B", "B", "B", "B", "B"], "cartesian_positions_angstrom": [[-5.474, -2.514, -17.308], [-11.339, -7.499, -17.283], [-4.011, -3.324, -17.278], [-2.386, -5.845, -17.284], [-9.892, -10.116, -17.218], [-4.009, -10.065, -17.25], [-8.469, -10.963, -17.239], [-2.554, -2.428, -17.074], [-8.496, -2.372, -17.286], [-5.466, -10.872, -17.213], [-11.395, -12.585, -17.169], [-2.487, -0.763, -17.106], [-9.946, -3.189, -17.307], [-9.864, -4.884, -17.029], [-8.434, -0.668, -17.13], [-8.435, -5.767, -17.024], [-5.43, -12.612, -17.134], [-7.001, -10.051, -17.061], [-11.435, -10.933, -17.16], [-5.411, -7.545, -17.064], [-3.914, -5.052, -17.066], [-5.428, -0.786, -17.09], [-7.04, -3.254, -17.016], [-3.916, -8.316, -17.074], [-8.458, -7.513, -17.108], [-6.953, -8.382, -17.039], [-8.454, -12.686, -17.12], [-6.933, -4.922, -17.046], [-9.871, -8.406, -17.111], [-5.417, -5.813, -17.046], [-2.099, -5.071, -15.757], [-11.052, -8.332, -15.781], [-6.25, -2.341, -15.759], [-1.804, -3.38, -15.782], [-3.448, -3.981, -15.764], [-10.833, -10.061, -15.758], [-3.494, -9.372, -15.742], [-7.916, -1.72, -15.777], [-6.433, -12.637, -15.675], [-6.47, -0.639, -15.712], [-6.373, -10.922, -15.681], [-7.927, -11.713, -15.74], [-7.942, -6.709, -15.608], [-6.385, -7.542, -15.578], [-6.435, -5.788, -15.573], [-4.003, -6.664, -14.877], [-3.928, -1.528, -14.886], [-12.899, -11.867, -14.892], [-8.391, -9.187, -14.834], [-8.349, -4.18, -14.699], [-10.518, -7.489, -14.438], [-1.367, -0.914, -14.497], [-5.797, -3.126, -14.313], [-9.049, -6.732, -14.275], [-4.434, -9.368, -14.317], [-10.515, -5.831, -14.298], [-10.414, -10.847, -14.319], [-4.364, -4.0, -14.319], [-8.876, -1.68, -14.292], [-5.945, -10.126, -14.241], [-1.394, -2.574, -14.338], [-10.435, -12.59, -14.26], [-8.988, -11.73, -14.433], [-5.86, -4.829, -14.251], [-5.849, -8.403, -14.17], [-6.966, -1.574, -13.348], [-2.465, -4.146, -12.82], [-11.476, -9.462, -12.771], [-6.843, -11.427, -12.488], [-5.828, -7.565, -12.295], [-8.498, -6.884, -12.318], [-6.612, -5.034, -12.045], [-9.845, -11.954, -11.964], [-8.831, -1.235, -10.252], [-6.749, -9.777, -10.102], [-2.026, -3.053, -10.13], [-4.38, -1.405, -10.036], [-4.633, -7.865, -9.918], [-8.925, -7.89, -9.925], [-6.694, -2.999, -10.006], [-11.281, -9.39, -9.798], [-8.953, -6.314, -7.761], [-11.148, -11.349, -7.834], [-4.541, -6.3, -7.76], [-6.655, -11.339, -7.788], [-4.403, -0.025, -7.789], [-6.745, -4.841, -7.844], [-8.919, -0.134, -7.883], [-2.258, -4.86, -7.928], [-8.936, -7.841, -5.585], [-11.169, -9.564, -5.585], [-4.468, -7.841, -5.585], [-6.702, -9.564, -5.585], [-4.468, -1.464, -5.585], [-6.702, -3.188, -5.585], [-8.936, -1.464, -5.585], [-2.234, -3.188, -5.585], [-8.936, -6.376, -3.351], [-11.169, -11.288, -3.351], [-4.468, -6.376, -3.351], [-6.702, -11.288, -3.351], [-4.468, 0.0, -3.351], [-6.702, -4.912, -3.351], [-8.936, 0.0, -3.351], [-2.234, -4.912, -3.351], [-8.936, -7.841, -1.117], [-11.169, -9.564, -1.117], [-4.468, -7.841, -1.117], [-6.702, -9.564, -1.117], [-4.468, -1.464, -1.117], [-6.702, -3.188, -1.117], [-8.936, -1.464, -1.117], [-2.234, -3.188, -1.117], [-8.936, -6.376, 1.117], [-11.169, -11.288, 1.117], [-4.468, -6.376, 1.117], [-6.702, -11.288, 1.117], [-4.468, 0.0, 1.117], [-6.702, -4.912, 1.117], [-8.936, 0.0, 1.117], [-2.234, -4.912, 1.117], [-8.936, -7.841, 3.351], [-11.169, -9.564, 3.351], [-4.468, -7.841, 3.351], [-6.702, -9.564, 3.351], [-4.468, -1.464, 3.351], [-6.702, -3.188, 3.351], [-8.936, -1.464, 3.351], [-2.234, -3.188, 3.351], [-8.936, -6.376, 5.585], [-11.169, -11.288, 5.585], [-4.468, -6.376, 5.585], [-6.702, -11.288, 5.585], [-4.468, 0.0, 5.585], [-6.702, -4.912, 5.585], [-8.936, 0.0, 5.585], [-2.234, -4.912, 5.585], [-8.964, -7.88, 7.772], [-11.191, -9.613, 7.878], [-4.476, -7.856, 7.81], [-6.72, -9.567, 7.835], [-4.47, -1.472, 7.818], [-6.711, -3.193, 7.838], [-8.971, -1.509, 7.752], [-2.262, -3.238, 7.871], [-0.148, -0.105, 9.982], [-8.911, -12.729, 10.042], [-4.506, -6.346, 10.014], [-11.252, -11.41, 10.061], [-2.215, -4.999, 10.081], [-6.757, -4.945, 10.047], [-6.726, -11.233, 10.105], [-8.928, -6.552, 10.072], [-6.927, -3.055, 12.137], [-11.183, -9.541, 12.108], [-4.492, -1.526, 12.218], [-2.203, -3.212, 12.231], [-9.096, -1.342, 12.256], [-4.469, -7.787, 12.25], [-6.741, -9.518, 12.395], [-9.009, -7.88, 12.321], [-7.114, -5.34, 14.242], [-4.67, -6.472, 14.532], [-3.546, -0.774, 14.563], [-6.499, -11.35, 14.734], [-2.456, -4.436, 14.963], [-11.37, -9.857, 15.086], [-7.019, -1.972, 15.197], [-6.875, -7.771, 15.201], [-8.0, -5.233, 16.465], [-4.881, -12.192, 16.584], [-9.526, -4.438, 16.551], [-7.928, -10.56, 16.507], [-7.869, -0.329, 16.573], [-4.891, -7.28, 16.503], [-9.446, -9.754, 16.501], [-3.633, -3.024, 16.574], [-3.636, -1.315, 16.544], [-12.305, -11.366, 16.608], [-8.012, -8.833, 16.534], [-3.413, -8.135, 16.599], [-5.126, -2.202, 16.628], [-8.082, -3.512, 16.636], [-3.442, -6.468, 16.689], [-5.534, -4.679, 17.078], [-1.11, -1.954, 17.027], [-9.888, -7.168, 17.017], [-9.923, -12.282, 17.144], [-5.466, -9.729, 17.192], [-7.442, -6.234, 17.822], [-3.051, -0.406, 17.902], [-5.975, -12.252, 17.926], [-5.967, -7.181, 17.896], [-7.486, -11.409, 17.906], [-7.572, -7.983, 17.955], [-10.461, -4.402, 18.017], [-2.855, -5.554, 18.009], [-3.175, -3.848, 18.012], [-10.353, -9.723, 17.98], [-7.365, -1.091, 18.062], [-11.843, -8.862, 18.038], [-11.847, -10.623, 18.066], [-6.028, -2.262, 18.094], [-7.725, -2.762, 18.124], [-8.509, -6.381, 19.214], [-10.012, -5.593, 19.238], [-8.513, -1.346, 19.323], [-6.88, -3.754, 19.33], [-0.995, -0.441, 19.334], [-2.376, -2.951, 19.279], [-4.035, -5.392, 19.319], [-6.954, -8.893, 19.358], [-6.997, -5.426, 19.354], [-2.494, -1.28, 19.334], [-6.957, -10.563, 19.363], [-5.473, -6.264, 19.332], [-5.46, -8.011, 19.37], [-8.484, -11.431, 19.372], [-4.024, -0.409, 19.386], [-4.034, -8.88, 19.394], [-5.531, -1.162, 19.387], [-9.962, -10.648, 19.386], [-5.459, -11.449, 19.422], [-4.037, -10.58, 19.423], [-9.95, -8.874, 19.451], [-2.583, -6.357, 19.529], [-3.955, -3.682, 19.563], [-11.481, -8.013, 19.539], [-8.479, -8.088, 19.46], [-11.497, -11.45, 19.574], [-5.424, -2.879, 19.586], [-9.89, -3.901, 19.617], [-7.049, -0.352, 19.582], [-8.439, -3.039, 19.655], [-6.478, -8.027, 20.828], [-1.888, -5.418, 20.846], [-6.545, -2.972, 20.918], [-1.986, -0.4, 20.82], [-10.872, -10.558, 20.925], [-7.986, -7.09, 20.821], [-3.512, -4.704, 20.894], [-7.989, -1.985, 20.942], [-7.988, -12.28, 20.847], [-3.496, -9.712, 20.869], [-6.447, -6.271, 20.823], [-2.098, -3.697, 20.894], [-6.421, -1.227, 20.934], [-6.479, -11.391, 20.854], [-10.901, -8.843, 20.945], [-12.933, -12.254, 21.664], [-8.448, -9.706, 21.628], [-4.003, -7.179, 21.642], [-8.448, -4.612, 21.692], [-3.995, -2.059, 21.68], [-5.997, -8.836, 22.275], [-10.404, -6.243, 22.308], [-6.015, -3.77, 22.338], [-1.534, -1.167, 22.297], [-10.424, -11.387, 22.333], [-4.467, -9.703, 22.296], [-8.905, -7.126, 22.29], [-4.478, -4.657, 22.325], [-8.955, -2.032, 22.357], [-8.911, -12.255, 22.304], [-5.991, -10.585, 22.293], [-10.428, -7.999, 22.341], [-5.998, -5.503, 22.302], [-1.568, -2.899, 22.327], [-5.948, -0.386, 22.344], [-6.991, -8.847, 23.752], [-2.513, -6.293, 23.749], [-6.988, -3.741, 23.825], [-2.52, -1.202, 23.775], [-11.454, -11.386, 23.763], [-3.975, -10.57, 23.772], [-8.435, -8.025, 23.74], [-3.969, -5.486, 23.793], [-8.434, -2.912, 23.818], [-3.963, -0.374, 23.762], [-5.482, -7.995, 23.756], [-9.942, -5.417, 23.804], [-5.483, -2.881, 23.769], [-1.011, -0.341, 23.776], [-9.945, -10.528, 23.802], [-5.484, -11.439, 23.763], [-9.946, -8.877, 23.804], [-5.481, -6.345, 23.757], [-9.947, -3.763, 23.791], [-5.476, -1.228, 23.811], [-6.99, -10.578, 23.758], [-11.453, -8.021, 23.784], [-6.986, -5.475, 23.788], [-2.541, -2.935, 23.787], [-6.98, -0.36, 23.78], [-3.963, -8.84, 23.75], [-8.434, -6.29, 23.789], [-3.986, -3.759, 23.786], [-8.426, -1.182, 23.801], [-8.437, -11.394, 23.775], [-4.988, -10.601, 25.226], [-9.408, -8.004, 25.244], [-5.0, -5.49, 25.234], [-9.428, -2.945, 25.287], [-4.929, -0.348, 25.24], [-6.492, -9.711, 25.215], [-10.949, -7.141, 25.234], [-6.519, -4.626, 25.279], [-2.019, -2.099, 25.238], [-10.937, -12.231, 25.226], [-4.955, -8.863, 25.208], [-9.424, -6.266, 25.269], [-5.02, -3.735, 25.236], [-0.489, -1.203, 25.252], [-9.423, -11.366, 25.254], [-6.973, -2.058, 25.899], [-6.963, -12.238, 25.902], [-11.431, -9.695, 25.89], [-6.967, -7.164, 25.915], [-2.494, -4.618, 25.911], [-4.517, -11.396, 26.672], [-8.904, -8.799, 26.676], [-4.55, -6.32, 26.644], [-8.972, -3.723, 26.761], [-4.423, -1.157, 26.659], [-11.906, -12.206, 26.633], [-7.436, -9.728, 26.648], [-2.982, -7.123, 26.658], [-7.437, -4.611, 26.75], [-2.982, -2.152, 26.662], [-8.895, -0.405, 26.671], [-8.979, -10.567, 26.7], [-4.482, -8.047, 26.627], [-8.962, -5.479, 26.736], [-4.566, -2.895, 26.657]]}}], "notes_on_the_results": {"notes": ["in cells 1 and 2 the two interfaces together are rich in the semiconductor's anions, as the search could choose among a face's endings and add atoms; a real contact with fewer to draw on could have another barrier", "the chemical potentials given are in the middle of the range that the two crystals allow; the search could add or remove atoms at those, as if from a reservoir, and the interface energy includes what that gained; had the two crystals been their only source, with pure elements left over, the same cells would give about 2.4 J/m², or less if those elements reacted in turn", "at electron barriers under 0.16 eV the Fermi level is inside r²SCAN's own conduction band, whose electrons may hold the barrier up"]}, "run_times": ["structure search with the learned potential PET-MAD, 3 runs (206 to 334 atoms): 1,224 to 2,007 s each on 16 vCPUs (AMD EPYC).", "r²SCAN relaxation in our DFT code (206 atoms): 636 s on 16 vCPUs (Intel Xeon).", "r²SCAN single point in our DFT code (206 atoms): 1,373 s on 16 vCPUs (Intel Xeon).", "r²SCAN relaxation in our DFT code, 2 runs (275 to 334 atoms): 851 to 1,050 s each on 60 vCPUs (AMD EPYC).", "r²SCAN single point in our DFT code, 2 runs (275 to 334 atoms): 311 to 314 s each on 60 vCPUs (AMD EPYC)."]}